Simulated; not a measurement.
{"formula": "Ir4InB4", "space_group": "P4_2/n", "property": "optical response and colour of a metal", "method": {"name": "r²SCAN", "program": "dft", "known_error": "In our tests on 21 metals, its reflectance near 633 nm missed the measured one by 4 percentage points in the median, but by 19 to 28 in copper, TiN and AuAl₂, and in an earlier test by 38 in VN."}, "notes": ["The spectrum is that of independent particles, without local fields or spin–orbit coupling. The free electrons' damping isn't calculated, but taken as 0.1 eV. The transitions between bands are smeared by 0.1 eV, and their lifetimes, which would smooth peaks and dips, are left out.", "A reflectance is a flat surface's at normal incidence, and the colour is that of its mirror reflection in daylight. They and ε are means over polarisations. The film is free-standing and has that mean ε, and the sunlight is AM1.5G. The sphere is far smaller than the wavelength, and a value for a range is a mean over photon energy.", "The lowest plasmon is taken as the first energy at which ε₁ rises through zero with an ε₂ under 2, or under 5 if that zero is sharp. The strongest peak of energy loss can lie far higher. Over 8 eV ε₁ often grazes zero, so the plasmon can be many eV wide, and another zero could have counted. Its energy hasn't been tested against measurement."], "values": {"unscreened_plasma_energy_of_free_electrons_eV": 2.4, "least_unscreened_plasma_energy_over_polarisations_eV": 1.95, "polarisation_of_plasmon_and_onset": "along c", "lowest_plasmon_eV": 21.84, "interband_onset_eV": null, "reflectance_percent": {"450 nm": 45, "550 nm": 46, "633 nm": 47, "650 nm": 48}, "permittivity_at_633_nm": {"ε1": 8.9, "ε2": 18}, "interband_ε2": {"0.5 eV": 36, "0.75 eV": 31, "1 eV": 21, "1.25 eV": 20, "1.5 eV": 18, "2 eV": 17, "3 eV": 16, "5 eV": 9.9}, "colour_CIELAB": {"L*": 74, "a*": 0, "b*": 0, "C*": 0}, "sunlight_absorbed_by_an_opaque_piece_percent": 51, "daylight_through_a_10_nm_film_percent": 25, "width_of_hyperbolic_range_eV": 0.0, "absorption_of_a_small_sphere_in_water_um2_per_um3": {"400 to 700 nm": 11, "700 to 1350 nm": 4.7}, "mean_interband_ε2_from_800_to_2500_nm": 24}, "structure": {"origin_choice": 2, "cell": {"a": 7.578, "c": 4.057}, "sites": [["Ir", "8g", 0.0887, 0.6424, 0.6349], ["In", "2a", 0.25, 0.25, 0.25], ["B", "8g", 0.047, 0.917, 0.6373]], "relaxed_in": "r²SCAN", "starting_structure": "a calculated one from the Alexandria database"}, "ground_state": {"method": "r²SCAN", "program": "dft", "energy_above_hull_meV_per_atom": 55, "magnetic_order": "none"}, "notes_on_the_results": {"notes": ["The free electrons' plasma energy is 2.40 eV (2.0 across c and 3.1 along c). The plasmon is given for light polarised along c, where the crystal conducts best. That polarisation's ε₁ first rises through zero at 0.64 eV, but with an ε₂ of 38 that is too damped to count as a plasmon. The lowest zero that is sharp, or has little loss, is the plasmon at 21.84 eV.", "For light polarised along c, the ε₂ of the transitions between bands is already over 1 at 0.3 eV, the lowest energy that is looked at, so no onset is given. A clear window, in which it stays under 1 just above the plasmon, is looked for only where the plasmon lies under 5 eV.", "The absorption of a small sphere of it in water has no strong, clear peak between 0.5 and 5 eV, but rises to 46 μm² per μm³ by 5 eV. The sphere's plasmon needs ε₁ near −3.5 and a small ε₂.", "From 5.87 eV to 6.48 eV, ε₁ is negative for one polarisation and positive for another, and that is the widest of several such stretches. But to count as hyperbolic it has to be larger in size than ε₂ in both, and no such range is 0.05 eV wide. Within that stretch it comes nearest at 6.28 eV, where ε is 2.0 + 8.0i across c and −0.70 + 8.4i along c."]}, "run_times": {"this_property": ["r²SCAN single point with independent-particle optics (18 atoms, 252 k-points, 63-point k-mesh for the optics, 208 bands, k·p interpolation between the k-points): 46 s on 16 vCPUs (Intel Xeon)."]}}